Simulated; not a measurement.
{"formula": "CsNd2CuSe4", "space_group": "Cmcm", "property": "band gap under pressure", "method": {"name": "r²SCAN+rVV10, from cells of slightly less and more volume with the shape and atoms relaxed, at 0 K", "program": "our DFT code", "known_error": "In our tests of r²SCAN on nine mostly stiff crystals without moments, the gap's dE/d ln V was on average 1.0 eV from the measured one and its dE/dP 7 meV per GPa, though a soft crystal's error per GPa can be many times that; none of those tests used our PAW files with 4f in the core."}, "notes": ["With 4f held in the core, the band edges are those of the other electrons, and the real crystal may have a 4f level between them.", "The remaining notes are on the crystal's structure and ground state.", "Nd is calculated as trivalent, with its 4f electrons held in the core, so their moment and levels are left out. Its PAW file is pslibrary's, regenerated with an added f projector that was set by agreement with VASP.", "r²SCAN+rVV10 puts Cu's and Ag's filled d levels too high, so such a compound's gap is typically 0.6 to 1.1 eV too narrow, and can close."], "values": {"gap_slope_with_pressure_meV_per_GPa": -48.4, "gap_slope_with_log_volume_eV": 2.35, "least_direct_gap_slope_with_log_volume_eV": 1.67, "hydrostatic_bulk_modulus_GPa": 48.5}, "structure": {"cell": {"a": 4.233, "b": 14.82, "c": 14.625}, "sites": [["Cs", "4c", 0, 0.1054, 0.25], ["Nd", "8f", 0, 0.3653, 0.061], ["Cu", "4c", 0, 0.8346, 0.25], ["Se", "4a", 0, 0, 0], ["Se", "4c", 0, 0.4218, 0.25], ["Se", "8f", 0, 0.2603, 0.6118]], "relaxed_in": "r²SCAN+rVV10", "starting_structure": "a calculated one from the Materials Project"}, "ground_state": {"method": "r²SCAN+rVV10", "program": "our DFT code", "energy_above_hull_meV_per_atom": 0, "band_gap_eV": 0.95, "magnetic_order_without_4f_moments": "none"}, "notes_on_the_results": {"notes": ["With 2% less and more volume (steps of 0.02 in ln V), and the shape and atoms relaxed, the pressure changes by +1.02 and −0.92 GPa, which is a bulk modulus of 48.5 GPa. Each 1% of volume changes a by 0.31%, b by 0.35% and c by 0.33%.", "The r²SCAN+rVV10 gap changes by −47 meV when squeezed and by +47 meV when stretched, so dE/d ln V is 2.35 eV and dE/dP is −48.4 meV per GPa.", "The least direct gap changes by −33 meV when squeezed and by +33 meV when stretched, so its dE/d ln V is 1.67 eV and its dE/dP is −34.4 meV per GPa."]}, "run_times": {"this_property": ["Our DFT code, r²SCAN+rVV10 relaxation in a fixed cell, 6 runs (16 atoms, 80 k-points): from 20 s (3 steps) to 46 s (5 steps) on 16 vCPUs (AMD EPYC), summing to 3.0 min.", "Our DFT code, r²SCAN+rVV10 single point with band energies, 3 runs (16 atoms, 80 k-points, bands at 33 k-points): 15 to 19 s each on 16 vCPUs (AMD EPYC), summing to 51 s.", "Together these used 62 vCPU-minutes."]}}